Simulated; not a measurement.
{"conductor": "TiN (rock salt)", "boundary": "Σ25 (430)[001] symmetric tilt boundary", "disorientation_deg": 16.3, "series": ["The resistance of grain boundaries in TiN (rock salt): symmetric tilt about [001]", "The resistance of the Σ25 (430)[001] symmetric tilt boundary in cubic conductors"], "method": "Landauer transmission at zero bias between two semi-infinite perfect crystals, from plane-wave PAW DFT in our DFT code, in r²SCAN, PBEsol and LAK (the meta-GGA of Lebeda, Aschebrock and Kümmel), all on one structure. The junction's potential comes from a slab of 254 atoms, with about 15 Å or more of each crystal, k-points that span 57 Å or more, Fermi–Dirac occupations at 300 K and no search for lower electronic states. Each crystal's potential comes from a bulk run of its own. The plane waves fade out smoothly around 510 eV in r²SCAN, 480 eV in PBEsol and 570 eV in LAK. The conductance per area, G, is averaged over the electrons' energies at 300 K, with the atoms at rest, and is summed over 246 inequivalent k-points in r²SCAN, which the program refined. With G₁ and G₂ the perfect crystals' ballistic conductances, the specific resistance is 1/G − (1/G₁ + 1/G₂)/2, a formula that takes the arriving electrons' directions to be randomised. 1 fΩ m² is 10⁻¹⁵ Ω m². In r²SCAN, PBEsol and LAK we left out the program's second self-consistent run, at 300 K and on refined k-points.", "structure_found_by": "The clean boundary is flat, ordered and at 0 K. 501 trials on interatomic potentials, ranked by the learned potential PET-MAD, proposed its forms, at the crystal's own composition. r²SCAN relaxed the best in a periodic bicrystal, whose boundaries are about 13 Å apart, and this is the lowest that ended soundly, or the simplest that ties with it. It was then set between two perfect crystals at r²SCAN's lattice, which were held at the offset of that bicrystal's grains, and r²SCAN relaxed the 24 Å between them again, in a slab with about 7 Å or more of each.", "tests": "On 15 ordered grain boundaries in 11 conductors, 25 Å of each crystal in the slab changed the resistance by at most 0.5%. Relaxing a region about 10 Å thicker around each of those boundaries changed its resistance by at most 2%. As a second code, SIESTA with TBtrans repeated 200 of our smaller ordered boundaries in PBEsol, on the same structures and by the same formula. Of those, 95 had a guest, and 183 were drawn at random. It gave no result on 2 more. Our DFT code's whole resistance differed from SIESTA's by a median 1.3%, and by at most 20%.", "lab_check": "We found no usable measurement of the resistance of a boundary or fault in such a compound. On elemental metals' clean boundaries this method missed its lab check, as in earlier studies, since real polycrystals resisted up to several times as much.", "doubts": ["Some of these results are doubtful; see the notes after them."], "results": {"r²SCAN": {"specific_resistance_fOhm_m2": 0.774, "conductance_per_fOhm_m2": 0.6362, "perfect_crystal's_ballistic_conductance_per_fOhm_m2": 1.25, "percent_of_channels_reflected": 49.2, "program's_estimate_of_the_k_sum's_error_in_the_conductance_percent": 0.8}, "PBEsol": {"specific_resistance_fOhm_m2": 0.744, "conductance_per_fOhm_m2": 0.6479, "perfect_crystal's_ballistic_conductance_per_fOhm_m2": 1.25, "percent_of_channels_reflected": 48.2, "program's_estimate_of_the_k_sum's_error_in_the_conductance_percent": 0.8}, "LAK": {"specific_resistance_fOhm_m2": 0.778, "conductance_per_fOhm_m2": 0.6347, "perfect_crystal's_ballistic_conductance_per_fOhm_m2": 1.25, "percent_of_channels_reflected": 49.4, "program's_estimate_of_the_k_sum's_error_in_the_conductance_percent": 0.8}}, "range_across_methods_as_percent_of_their_mean": 4.5, "resistivity_that_one_such_boundary_across_a_line_every_10_nm_would_add_uOhm_cm": {"r²SCAN": 7.74, "PBEsol": 7.44, "LAK": 7.78}, "copper_calculated_likewise": {"boundary": "Σ5 (210)[001] symmetric tilt boundary", "specific_resistance_fOhm_m2": {"r²SCAN": 0.142, "PBEsol": 0.14, "LAK": 0.146}, "this_boundary's_over_that": {"r²SCAN": 5.5, "PBEsol": 5.3, "LAK": 5.3}}, "the_boundary": {"about": "In r²SCAN, for the clean boundary in the periodic bicrystal. A bond joins unlike atoms within 2.64 Å. An atom is disturbed if its neighbours lie, as a root mean square, over a tenth of the shortest bond from their places in either grain.", "lattice_constants_A": [4.232, 4.232, 4.232], "energy_J_m2": 1.936, "excess_volume_A3_per_A2": 0.36, "repeat's_area_A2": 44.8, "the_boundary's_plane_is": "no mirror or glide plane", "disturbed_atoms_per_nm2": 46.9, "net_bonds_missing_per_nm2": 8.9, "shortest_distances_A": {"bicrystal": {"N–N": 2.65, "N–Ti": 1.94, "Ti–Ti": 2.74}, "bulk": {"N–N": 2.99, "N–Ti": 2.12, "Ti–Ti": 2.99}}}, "its_electrons": {"method": "r²SCAN", "percent_reflected_at_0.15_eV_below_the_Fermi_level_at_it_and_0.15_eV_above": [49, 49, 50], "least_and_most_Bader_charge_e": {"between_the_crystals": {"N": [-1.84, -1.68], "Ti": [1.62, 1.88]}, "in_the_lower_crystal": {"N": -1.83, "Ti": 1.83}}}, "structure": {"repeat_in_the_plane_A": [[4.2322, 0.0, 0.0], [2.1161, 10.5805, 0.0]], "lower_crystal": {"fills_the_heights_below_A": 0.498, "vectors_A": [[-4.2322, 0.0, 0.0], [2.1161, -10.5805, 0.0], [0.0, 2.9625, 0.4232]], "atoms_A": [["Ti", 2.116, 1.949, 3.249], ["N", 4.232, 1.526, 6.211]]}, "atoms_between_A": [["N", 4.232, 5.338, 0.704], ["Ti", 2.116, 5.345, 0.717], ["N", 4.232, 8.303, 1.127], ["Ti", 2.116, 8.302, 1.129], ["N", 2.116, 0.679, 1.548], ["Ti", 4.232, 0.676, 1.543], ["N", 2.116, 3.646, 1.97], ["Ti", 4.232, 3.647, 1.951], ["N", 2.116, 6.614, 2.405], ["Ti", 4.232, 6.611, 2.386], ["N", 2.116, 9.567, 2.82], ["Ti", 4.232, 9.566, 2.825], ["N", 4.232, 1.944, 3.237], ["Ti", 2.116, 1.949, 3.24], ["N", 4.232, 4.919, 3.668], ["Ti", 2.116, 4.916, 3.658], ["N", 4.232, 7.885, 4.103], ["Ti", 2.116, 7.886, 4.105], ["N", 2.116, 0.243, 4.517], ["Ti", 4.232, 0.236, 4.524], ["N", 2.116, 3.203, 4.904], ["Ti", 4.232, 3.208, 4.924], ["N", 2.116, 6.201, 5.362], ["Ti", 4.232, 6.206, 5.369], ["N", 2.116, 9.144, 5.814], ["Ti", 4.232, 9.151, 5.835], ["N", 4.232, 1.507, 6.197], ["Ti", 2.116, 1.515, 6.195], ["Ti", 2.116, 4.476, 6.547], ["N", 4.232, 4.488, 6.592], ["N", 4.232, 7.501, 7.092], ["Ti", 2.116, 7.461, 7.102], ["Ti", 2.116, 10.413, 7.521], ["N", 4.232, 10.407, 7.516], ["N", 2.116, 2.755, 7.842], ["Ti", 4.232, 2.786, 7.856], ["Ti", 4.232, 5.779, 8.213], ["N", 2.116, 5.78, 8.25], ["Ti", 4.232, 8.729, 8.88], ["N", 2.116, 8.75, 8.882], ["N", 4.232, 1.1, 9.177], ["Ti", 2.116, 1.076, 9.215], ["Ti", 2.116, 4.096, 9.409], ["N", 4.232, 4.044, 9.467], ["N", 4.232, 7.158, 10.159], ["Ti", 2.116, 7.257, 10.403], ["Ti", 2.116, 10.105, 10.622], ["N", 4.232, 10.048, 10.629], ["N", 2.116, 2.415, 10.795], ["Ti", 4.232, 2.399, 10.811], ["Ti", 4.232, 5.355, 10.96], ["N", 2.116, 5.367, 10.995], ["Ti", 4.232, 8.533, 12.003], ["N", 2.116, 8.433, 12.104], ["N", 4.232, 0.835, 12.287], ["N", 4.232, 3.782, 12.312], ["Ti", 2.116, 3.828, 12.312], ["Ti", 2.116, 0.849, 12.329], ["N", 2.116, 5.291, 13.645], ["Ti", 4.232, 5.293, 13.699], ["Ti", 2.116, 9.849, 13.698], ["Ti", 4.232, 2.331, 13.796], ["N", 2.116, 2.344, 13.795], ["N", 4.232, 9.895, 13.861], ["N", 4.232, 6.987, 14.647], ["Ti", 2.116, 6.88, 14.766], ["Ti", 2.116, 3.921, 15.176], ["N", 4.232, 3.962, 15.173], ["N", 4.232, 0.986, 15.374], ["Ti", 2.116, 1.009, 15.389], ["Ti", 4.232, 8.685, 15.682], ["N", 2.116, 8.695, 15.749], ["N", 2.116, 5.691, 16.389], ["Ti", 4.232, 5.696, 16.454], ["N", 2.116, 2.655, 16.78], ["Ti", 4.232, 2.7, 16.787], ["Ti", 2.116, 10.312, 17.044], ["N", 4.232, 10.321, 17.086], ["N", 4.232, 7.411, 17.564], ["Ti", 2.116, 7.405, 17.619], ["Ti", 2.116, 4.403, 18.045], ["N", 4.232, 4.385, 18.061], ["N", 4.232, 1.412, 18.418], ["Ti", 2.116, 1.419, 18.413], ["Ti", 4.232, 9.059, 18.789], ["N", 2.116, 9.082, 18.822], ["N", 2.116, 6.105, 19.283], ["Ti", 4.232, 6.091, 19.303], ["N", 2.116, 3.121, 19.708], ["Ti", 4.232, 3.117, 19.719], ["N", 2.116, 0.159, 20.11], ["Ti", 4.232, 0.151, 20.084], ["N", 4.232, 7.8, 20.532], ["Ti", 2.116, 7.801, 20.53], ["N", 4.232, 4.823, 20.977], ["Ti", 2.116, 4.832, 20.981], ["N", 4.232, 1.851, 21.389], ["Ti", 2.116, 1.855, 21.395], ["N", 2.116, 9.481, 21.81], ["Ti", 4.232, 9.482, 21.804], ["N", 2.116, 6.524, 22.235], ["Ti", 4.232, 6.521, 22.245], ["N", 2.116, 3.557, 22.659], ["Ti", 4.232, 3.562, 22.666], ["N", 2.116, 0.592, 23.081], ["Ti", 4.232, 0.595, 23.078], ["N", 4.232, 8.214, 23.504], ["Ti", 2.116, 8.209, 23.514], ["N", 4.232, 5.25, 23.934], ["Ti", 2.116, 5.244, 23.944], ["N", 4.232, 2.285, 24.351], ["Ti", 2.116, 2.283, 24.349], ["N", 2.116, 9.904, 24.77], ["Ti", 4.232, 9.906, 24.759]], "upper_crystal": {"fills_the_heights_above_A": 24.981, "vectors_A": [[4.2322, 0.0, 0.0], [-2.1161, 10.5805, 0.0], [0.0, -2.9625, 0.4232]], "atoms_A": [["Ti", 4.232, 8.632, 15.882], ["N", 2.116, 9.055, 18.845]]}}, "notes_on_the_results": {"doubts": ["In the transmission's longer slab r²SCAN leaves a force of 0.21 eV/Å on a relaxed atom."]}, "run_times": ["r²SCAN relaxation between two leads, in our DFT code (182 atoms): 20 s on one H100.", "r²SCAN transmission in our DFT code (254 atoms): 151 s on one H100.", "PBEsol transmission in our DFT code (254 atoms): 132 s on one H100.", "LAK transmission in our DFT code (254 atoms): 158 s on one H100."]}